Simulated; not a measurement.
{"formula": "TlSe", "space_group": "I4/mcm", "property": "sound speeds, the Debye temperature, and rough estimates of the thermal conductivity", "method": {"name": "Christoffel's equation for sound, starting from the crystal as relaxed in PBEsol", "program": "dft", "run_in": "PBEsol", "by_quantity": ["Debye temperature, longitudinal speed of sound, transverse speed of sound: PBEsol, from the elastic constants"], "in_general": "The elastic constants, from strained cells in the ground state's own method, give the speeds and the Debye temperature. Cahill's model gives the conductivity of a glass, and Slack's formula a rough one for the crystal, with no scattering calculated and the anharmonicity guessed from Poisson's ratio. In our test on 51 measured crystals, with r²SCAN's elastic constants, Slack's was typically off by a factor of 2.6, either way. The ground state's own program gives the stresses. Our own scripts fit the elastic constants to them, and apply the published formulas."}, "values": {"longitudinal_sound_speed_of_a_polycrystal_in_km/s": 2.32, "shear_sound_speed_of_a_polycrystal_in_km/s": 1.26, "Debye_mean_of_the_sound_speeds_in_km/s": 1.39, "highest_sound_speed_in_any_direction_in_km/s": 2.84, "lowest_sound_speed_in_any_direction_in_km/s": 1.16, "acoustic_impedance_of_a_polycrystal_in_MRayl": 19.9, "Debye_temperature_from_the_elastic_constants_in_K": 137, "least_lattice_thermal_conductivity_at_300_K_by_Cahill's_model_in_W/(m_K)": 0.29, "lattice_thermal_conductivity_at_300_K_by_Slack's_formula_in_W/(m_K)": null}, "structure": {"cell": {"a": 7.947, "c": 6.968}, "sites": [["Tl", "4a", 0, 0, 0.25], ["Tl", "4b", 0, 0.5, 0.25], ["Se", "8h", 0.1832, 0.6832, 0]], "relaxed_in": "PBEsol", "starting_structure": "a measured one from the Crystallography Open Database"}, "notes_on_the_results": {"notes": ["Sound, from the elastic constants by the DFT code's PBEsol: in a polycrystal 2.32 km/s lengthwise and 1.26 in shear, from a bulk modulus of 28.1 GPa, a shear modulus of 13.5 GPa and a density of 8.55 g/cm³. Its acoustic impedance is 19.9 MRayl.", "The three waves' speeds in km/s are 2.23, 1.21 and 1.16 along a; 2.84, 1.16 and 1.16 along c. Over all directions they range from 1.16 to 2.84.", "Debye temperature: 137 K, from a mean speed of 1.39 km/s, which is over the single crystal's directions and weights the slowest waves most.", "Cahill's model gives 0.29 W/(m K) at 300 K for the conductivity that its lattice would have as a glass, which is roughly the least that it could have.", "In PBEsol it is a metal, whose electrons carry and scatter heat, so Slack's estimate is left out."]}, "run_times": {"this_calculation": ["PBEsol relaxation in a fixed cell for the elastic constants, 4 runs (8 atoms, 10×10×10 k-mesh): from 49 s (5 steps) to 88 s (4 steps) on 16 vCPUs, summing to 4.9 min."]}}